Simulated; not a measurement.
{"material": "amorphous In₆₂Ga₃₈ oxide", "nominal_atomic_percent": {"Ga": 15.2, "In": 24.8, "O": 60.0}, "how_its_cells_were_made": "The learned potential PET-MAD-S 1.6 cooled 6 melts of about 100 atoms (starting temperature 3100 to 3600 K) at 68 to 79 K/ps, with its pressure corrected to DFT's, to 45% of their starting temperature, and then to 300 K in a few ps. VASP, in r²SCAN+rVV10 without spin, then relaxed each glass's atoms and volume at 0 K. Springs kept the hot anions from pairing. So fast a quench leaves more disorder than a real glass has, and the composition may really crystallise or unmix.", "cell": "Number 3 of 6. One cell's values scatter about the glass's.", "atoms_in_the_cell": {"Ga": 15, "In": 25, "O": 60}, "structure": {"method": "A learned potential's quench, last relaxed in r²SCAN+rVV10 by our DFT code.", "cubic_cell_side_angstrom": 10.852, "positions_angstrom": {"Ga": [[10.36, 10.84, 9.14], [3.5, 9.46, 8.51], [1.17, 5.04, 8.18], [3.12, 10.41, 2.63], [10.24, 2.87, 4.37], [10.22, 5.29, 2.54], [0.57, 0.02, 4.71], [0.91, 8.42, 10.55], [8.97, 9.72, 6.23], [4.12, 7.22, 3.41], [8.31, 8.69, 1.23], [7.5, 0.35, 8.43], [3.8, 3.47, 10.44], [2.85, 9.56, 5.65], [7.2, 5.47, 2.45]], "In": [[9.3, 3.04, 7.94], [10.67, 0.37, 1.59], [2.09, 2.83, 2.82], [6.64, 5.12, 10.02], [8.56, 7.45, 4.19], [7.85, 0.52, 3.59], [3.82, 6.56, 8.34], [7.53, 3.49, 4.9], [2.48, 5.91, 0.86], [8.09, 2.92, 0.85], [9.83, 6.16, 10.39], [5.5, 5.62, 5.74], [4.65, 8.3, 0.24], [6.82, 8.13, 8.86], [2.09, 4.91, 5.34], [0.48, 3.11, 10.57], [5.96, 8.91, 5.83], [5.22, 2.85, 2.44], [2.7, 0.72, 10.65], [1.21, 8.02, 3.29], [4.23, 1.53, 5.18], [0.39, 8.01, 7.11], [2.11, 1.85, 7.59], [5.91, 0.29, 0.22], [5.93, 2.75, 7.95]], "O": [[2.83, 8.42, 7.13], [2.51, 6.39, 3.8], [8.97, 10.17, 2.21], [1.36, 3.62, 6.94], [3.68, 5.47, 6.61], [0.51, 1.6, 3.69], [2.85, 8.26, 9.83], [6.39, 4.29, 1.14], [6.69, 9.16, 0.41], [5.59, 7.26, 4.47], [8.85, 5.0, 1.27], [6.21, 1.8, 4.38], [3.27, 3.42, 4.39], [10.41, 9.88, 7.56], [9.62, 0.18, 5.09], [5.75, 7.32, 7.19], [1.49, 1.71, 1.17], [3.33, 4.05, 1.35], [2.59, 0.13, 8.69], [2.09, 0.51, 5.74], [1.03, 9.02, 5.19], [8.46, 5.3, 3.9], [2.49, 5.39, 9.53], [5.18, 9.45, 9.22], [0.53, 5.01, 0.91], [4.45, 1.9, 0.44], [4.14, 2.23, 7.07], [9.84, 1.99, 0.58], [3.44, 8.99, 3.79], [1.67, 7.77, 1.25], [9.82, 8.08, 0.42], [2.33, 2.67, 9.65], [7.51, 7.34, 2.32], [6.82, 1.42, 1.73], [3.71, 1.2, 3.12], [8.02, 6.56, 9.45], [8.65, 10.71, 9.74], [6.7, 4.25, 6.66], [9.45, 3.42, 5.9], [10.85, 1.72, 8.66], [3.89, 10.17, 0.97], [5.32, 6.76, 9.83], [0.66, 10.3, 10.58], [0.96, 6.11, 6.7], [7.56, 9.46, 4.63], [4.98, 4.12, 9.24], [10.49, 4.48, 9.11], [1.25, 10.17, 2.81], [7.87, 3.45, 9.57], [5.94, 4.55, 3.69], [6.05, 1.09, 9.22], [4.53, 10.34, 5.93], [7.43, 9.64, 7.38], [9.33, 7.91, 6.04], [0.35, 7.32, 9.16], [8.71, 2.52, 3.34], [0.48, 4.23, 3.63], [7.77, 1.72, 7.24], [10.32, 7.03, 3.15], [4.32, 6.84, 1.66]]}}, "density": {"method": "The volume that VASP's r²SCAN+rVV10 gave after the learned potential's quench.", "known_error": "It was 4% from the measured density (root mean square) in 45 oxide glasses and dense films.", "g_per_cm3": 6.34}, "thermal_conductivity": {"method": "Calculated by the harmonic theory of Allen and Feldman, in r²SCAN+rVV10 without spin, by our plane-wave PAW DFT code. That relaxed the cell's atoms again at its volume, to 0.003 eV/Å, and found its force constants by perturbation theory, at 500 eV and Γ. They were interpolated to 4×4×4 wavevectors, with the long-ranged forces of the Born charges. A mode's diffusivity sums its couplings to the others by the heat flux, and we gave that sum's delta function a Gaussian's standard deviation of 1 meV, which is four spacings of the lower half of the modes. The modes have Bose–Einstein statistics, and the structure is frozen at every temperature. Anharmonicity, the long free paths of sound waves, any electrons' heat and a film's interfaces are left out.", "known_error": "It usually reads low, and it failed its check on films. For about 55 bulk oxide glasses at room temperature, it gave a median 0.8 of the measured value, and 0.65 to 1.1 for eight in ten. About a quarter of those were measured as diffusivities, which we multiplied by our own heat capacities. For 19 oxide and nitride films the median was 0.8 too, but that range was 0.5 to 1.6, and it predicted the changes between one laboratory's films no better than assuming none. In–Zn and In–Ga–Zn oxides read 0.45 to 0.75, and no oxide of Hf or Zr could be checked. Other temperatures are nearly unchecked, and the cold values can be much lower still, as Si₃N₄'s was at 100 K.", "at_300_k_w_per_m_k": 0.771, "along_x_y_and_z_at_300_k_w_per_m_k": [0.756, 0.822, 0.736], "by_temperature_w_per_m_k": {"100 K": 0.437, "150 K": 0.572, "200 K": 0.664, "250 K": 0.727, "300 K": 0.771, "400 K": 0.824, "500 K": 0.853, "600 K": 0.87}}, "dielectric_response": {"method": "Perturbation theory in r²SCAN+rVV10 by our DFT code, on a shifted 2×2×2 mesh, with the ions' part from the harmonic modes at Γ. One soft mode can dominate that part in a cell.", "known_error": "These weren't themselves checked against measurements. In 356 oxide cells both constants were a median 2% above those of a method in VASP, whose static constant erred by about 25% against measured oxides. That one was 1.6 to 1.8 times too high for five of nine films with much La or Zr, and only 0.4 to 0.6 of the four highest measured constants, those of Nb₂O₅, SrTa₂O₆, LaLuO₃ and a bismuth borate.", "electronic_dielectric_constant": 4.21, "static_dielectric_constant": 15.9, "mean_born_charges_e": {"Ga": 2.9, "In": 3.29, "O": -2.09}}, "run_times": ["r²SCAN+rVV10 relaxation, perturbation theory with a field and Allen–Feldman sums in our DFT code (100 atoms): 605 s on 16 vCPUs (AMD EPYC)."]}